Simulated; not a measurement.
{"series": "Core levels of the products of the adsorption of compounds of Ga on bare amorphous InGaZnO₄", "what_changes": "the ligands", "about": "These values are gathered from the members' own records, and the series may have further members that aren't given here. A pair of members is compared in the methods that have both. The methods disagree on it if two put it in opposite orders, each by more than any stated margin, and it's otherwise too close to tell if one is within that margin. Signs are counted likewise. A percentage is null where the mean size is within the margin. Agreement between methods doesn't show that they're right.", "quantities": [{"quantity": "Ga 2p3/2 binding energy from the clean face's vacuum level, in eV", "methods_and_checks": ["Plane-wave PAW DFT in VASP 6.6.1, as the difference of total energies with and without a core hole, corrected on a surface for the hole's periodic images. Each functional takes the same structure, which r²SCAN+rVV10 in our DFT code relaxed, mostly from a learned potential's proposal. Each element's binding energies are tied to one measured line, so the functionals' agreement on their size shows little, and it's their changes between members that test them. The runs have a frozen core, and on our test molecules r²SCAN's 2p shifts of Al, Si, P and S were on average 6 to 7% larger than all-electron PySCF's, by up to 0.6 eV, and some metals' were off by as large a share or more. A small shift whose initial- and final-state parts nearly cancel can be off by a larger one. A member with unlike atoms of an element gives the sort that its note names. Unless the quantity names an element, that atom can be of another element from one member to the next, as the one that binds comes first. Outside metals each face has its own zero, its vacuum level, so a change of binding energy between faces includes that of their potentials, and spectra wouldn't show it as it stands. Members can differ in their site and coverage, and their own records have the known errors."], "members": [{"member": "GaMe3", "note": "2p3/2 of Ga in C2H6Ga, bonded to 2 C, and to 2 O of the surface; its sort is unchecked against measurements", "r²SCAN": 1123.01, "HSE06": 1123.1, "PBEsol": 1122.8}, {"member": "GaEt3", "note": "2p3/2 of Ga in C4H10Ga, bonded to 2 C, and to 2 O of the surface; its sort is unchecked against measurements", "r²SCAN": 1122.16, "HSE06": 1122.19, "PBEsol": 1122.03}], "agreement": {"margin": 0.1, "all methods": {"on_each_member's_sign": {"agree": 2, "disagree": 0}, "on_each_pair's_order": {"agree": 1, "disagree": 0}}, "HSE06 against r²SCAN": {"on_each_member's_sign": {"agree": 2, "disagree": 0}, "on_each_pair's_order": {"agree": 1, "disagree": 0}, "mean_difference": 0.06, "mean_absolute_difference_as_percent_of_the_mean_size": 0.0, "mean_absolute_difference_in_changes_between_members_as_percent_of_their_mean_size": 7.1}, "PBEsol against r²SCAN": {"on_each_member's_sign": {"agree": 2, "disagree": 0}, "on_each_pair's_order": {"agree": 1, "disagree": 0}, "mean_difference": -0.17, "mean_absolute_difference_as_percent_of_the_mean_size": 0.0, "mean_absolute_difference_in_changes_between_members_as_percent_of_their_mean_size": 9.4}}}, {"quantity": "shift of the named atom's line from the free molecule's, in eV", "methods_and_checks": ["Plane-wave PAW DFT in VASP 6.6.1, as the difference of total energies with and without a core hole, corrected on a surface for the hole's periodic images. Each functional takes the same structure, which r²SCAN+rVV10 in our DFT code relaxed, mostly from a learned potential's proposal. Each element's binding energies are tied to one measured line, so the functionals' agreement on their size shows little, and it's their changes between members that test them. The runs have a frozen core, and on our test molecules r²SCAN's 2p shifts of Al, Si, P and S were on average 6 to 7% larger than all-electron PySCF's, by up to 0.6 eV, and some metals' were off by as large a share or more. A small shift whose initial- and final-state parts nearly cancel can be off by a larger one. A member with unlike atoms of an element gives the sort that its note names. Unless the quantity names an element, that atom can be of another element from one member to the next, as the one that binds comes first. Outside metals each face has its own zero, its vacuum level, so a change of binding energy between faces includes that of their potentials, and spectra wouldn't show it as it stands. Members can differ in their site and coverage, and their own records have the known errors."], "members": [{"member": "GaMe3", "note": "2p3/2 of Ga in C2H6Ga, bonded to 2 C, and to 2 O of the surface; counted from free GaMe3's Ga bonded to 3 C; its sort is unchecked against measurements", "r²SCAN": -0.15, "HSE06": -0.06, "PBEsol": -0.27}, {"member": "GaEt3", "note": "2p3/2 of Ga in C4H10Ga, bonded to 2 C, and to 2 O of the surface; counted from free GaEt3's Ga bonded to 3 C; its sort is unchecked against measurements", "r²SCAN": -0.6, "HSE06": -0.57, "PBEsol": -0.63}], "agreement": {"margin": 0.1, "all methods": {"on_each_member's_sign": {"agree": 1, "disagree": 0, "too_close_to_tell": 1}, "on_each_pair's_order": {"agree": 1, "disagree": 0}}, "HSE06 against r²SCAN": {"on_each_member's_sign": {"agree": 1, "disagree": 0, "too_close_to_tell": 1}, "on_each_pair's_order": {"agree": 1, "disagree": 0}, "mean_difference": 0.06, "mean_absolute_difference_as_percent_of_the_mean_size": 16.0, "mean_absolute_difference_in_changes_between_members_as_percent_of_their_mean_size": 13.3}, "PBEsol against r²SCAN": {"on_each_member's_sign": {"agree": 2, "disagree": 0}, "on_each_pair's_order": {"agree": 1, "disagree": 0}, "mean_difference": -0.075, "mean_absolute_difference_as_percent_of_the_mean_size": 20.0, "mean_absolute_difference_in_changes_between_members_as_percent_of_their_mean_size": 20.0}}}, {"quantity": "C 1s binding energy from the clean face's vacuum level, in eV", "methods_and_checks": ["Plane-wave PAW DFT in VASP 6.6.1, as the difference of total energies with and without a core hole, corrected on a surface for the hole's periodic images. Each functional takes the same structure, which r²SCAN+rVV10 in our DFT code relaxed, mostly from a learned potential's proposal. Each element's binding energies are tied to one measured line, so the functionals' agreement on their size shows little, and it's their changes between members that test them. The runs have a frozen core, and on our test molecules r²SCAN's 2p shifts of Al, Si, P and S were on average 6 to 7% larger than all-electron PySCF's, by up to 0.6 eV, and some metals' were off by as large a share or more. A small shift whose initial- and final-state parts nearly cancel can be off by a larger one. A member with unlike atoms of an element gives the sort that its note names. Unless the quantity names an element, that atom can be of another element from one member to the next, as the one that binds comes first. Outside metals each face has its own zero, its vacuum level, so a change of binding energy between faces includes that of their potentials, and spectra wouldn't show it as it stands. Members can differ in their site and coverage, and their own records have the known errors."], "members": [{"member": "GaMe3", "note": "1s of C in CH3, bonded to 3 H, and to Ga of the surface; its sort is unchecked against measurements", "r²SCAN": 289.06, "HSE06": 289.1, "PBEsol": 289.09}, {"member": "GaEt3", "note": "1s of C in C2H5, bonded to 2 H and C, and to Ga of the surface; its sort is unchecked against measurements", "r²SCAN": 289.42, "HSE06": 289.47, "PBEsol": 289.47}], "agreement": {"margin": 0.1, "all methods": {"on_each_member's_sign": {"agree": 2, "disagree": 0}, "on_each_pair's_order": {"agree": 1, "disagree": 0}}, "HSE06 against r²SCAN": {"on_each_member's_sign": {"agree": 2, "disagree": 0}, "on_each_pair's_order": {"agree": 1, "disagree": 0}, "mean_difference": 0.045, "mean_absolute_difference_as_percent_of_the_mean_size": 0.0, "mean_absolute_difference_in_changes_between_members_as_percent_of_their_mean_size": 2.8}, "PBEsol against r²SCAN": {"on_each_member's_sign": {"agree": 2, "disagree": 0}, "on_each_pair's_order": {"agree": 1, "disagree": 0}, "mean_difference": 0.04, "mean_absolute_difference_as_percent_of_the_mean_size": 0.0, "mean_absolute_difference_in_changes_between_members_as_percent_of_their_mean_size": 5.6}}}, {"quantity": "shift from the substrate's own line, of a surface atom that the species has changed, in eV", "methods_and_checks": ["Plane-wave PAW DFT in VASP 6.6.1, as the difference of total energies with and without a core hole, corrected on a surface for the hole's periodic images. Each functional takes the same structure, which r²SCAN+rVV10 in our DFT code relaxed, mostly from a learned potential's proposal. Each element's binding energies are tied to one measured line, so the functionals' agreement on their size shows little, and it's their changes between members that test them. The runs have a frozen core, and on our test molecules r²SCAN's 2p shifts of Al, Si, P and S were on average 6 to 7% larger than all-electron PySCF's, by up to 0.6 eV, and some metals' were off by as large a share or more. A small shift whose initial- and final-state parts nearly cancel can be off by a larger one. A member with unlike atoms of an element gives the sort that its note names. Unless the quantity names an element, that atom can be of another element from one member to the next, as the one that binds comes first. Outside metals each face has its own zero, its vacuum level, so a change of binding energy between faces includes that of their potentials, and spectra wouldn't show it as it stands. Members can differ in their site and coverage, and their own records have the known errors."], "members": [{"member": "GaMe3", "note": "1s of surface O bonded to Ga and In, and to Ga of the species; its sort is unchecked against measurements", "r²SCAN": 0.82, "HSE06": 0.86, "PBEsol": 0.82}, {"member": "GaEt3", "note": "1s of surface O bonded to 3 Zn, and to Ga of the species; its sort is unchecked against measurements", "r²SCAN": -0.01, "HSE06": -0.09, "PBEsol": 0.11}], "agreement": {"margin": 0.1, "all methods": {"on_each_member's_sign": {"agree": 1, "disagree": 0, "too_close_to_tell": 1}, "on_each_pair's_order": {"agree": 1, "disagree": 0}}, "HSE06 against r²SCAN": {"on_each_member's_sign": {"agree": 1, "disagree": 0, "too_close_to_tell": 1}, "on_each_pair's_order": {"agree": 1, "disagree": 0}, "mean_difference": -0.02, "mean_absolute_difference_as_percent_of_the_mean_size": 14.5, "mean_absolute_difference_in_changes_between_members_as_percent_of_their_mean_size": 14.5}, "PBEsol against r²SCAN": {"on_each_member's_sign": {"agree": 1, "disagree": 0, "too_close_to_tell": 1}, "on_each_pair's_order": {"agree": 1, "disagree": 0}, "mean_difference": 0.06, "mean_absolute_difference_as_percent_of_the_mean_size": 14.5, "mean_absolute_difference_in_changes_between_members_as_percent_of_their_mean_size": 14.5}}}]}